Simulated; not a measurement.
{"formula": "CoAuSb2", "space_group": "P-3m1", "property": "orbital make-up of the electronic states", "method": {"name": "r²SCAN, with Löwdin's projections of the states", "program": "our DFT code", "known_error": "In our tests on 61 crystals, our DFT code and VASP agreed within 0.05 eV on a centre and 1 point on a share nine times in ten, but another choice of orbitals often changes a share by 10 to 60% of itself, and typically moves a centre by 0.1 eV, or by 0.3 for an early metal's d and 0.7 for a metal's p."}, "notes": ["Our DFT code projects the states on free atoms' orbitals, made orthogonal by Löwdin's method, and our own script averages over energy, so counts and shares are approximate.", "A shell's centre is the mean energy of the middle 80% of its filled states, over all its element's atoms, and its marks are the means around their 10% and 90% points. Its count includes its share of the bonds, so a formally empty shell has one too.", "Energies are from the Fermi level, and states are counted down to −12 eV, or −17 for Sb 5s and Sb 5p. A shell may have gaps between its marks, so its centre is a mean and needn't be a level. Weight in a distant band can pull a mark far out, and the centre too.", "Densities of states are of both spins, and are converged to about 5%, except beside narrow peaks and in dips. Those at the Fermi level are averaged over about 0.1 eV, so beside a steep edge they take in its tail.", "The rest of the states lies in shells that aren't named, such as most elements' outer s, or in no orbital, as between the atoms. Most metals' empty p shells aren't projected on, so their neighbours' counts and shares take in part of that weight.", "These states are calculated without spin–orbit coupling, which would split Au 5d and Sb 5p.", "The remaining notes are on the crystal's structure and ground state.", "r²SCAN puts the magnetic metals Cr, Fe and Co too low in energy beside many of their compounds, so one that has been made can seem unstable, most of all where that element is among its competing phases.", "r²SCAN can give a metal moments that are too large, or that the real one lacks, and can choose the wrong order."], "caution": "The crystal's structure or ground state is in some doubt; see the notes after the results.", "structure": {"cell": {"a": 4.12, "c": 5.422}, "sites": [["Co", "1a", 0, 0, 0], ["Au", "1b", 0, 0, 0.5], ["Sb", "2d", "1/3", "2/3", 0.1985]], "relaxed_in": "r²SCAN", "starting_structure": "a calculated one, made by putting other elements into a structure from the Materials Project or the Crystallography Open Database and relaxing it with the learned potential PET-OMat"}, "values": {"filled_shells": {"Co 3d": {"electrons_per_atom": 8.1, "centre_eV": -1.68, "lower_mark_eV": -3.7, "upper_mark_eV": -0.6}, "Au 5d": {"electrons_per_atom": 9.6, "centre_eV": -5.07, "lower_mark_eV": -6.2, "upper_mark_eV": -3.2}, "Sb 5s": {"electrons_per_atom": 1.7, "centre_eV": -9.73, "lower_mark_eV": -12.0, "upper_mark_eV": -3.6}, "Sb 5p": {"electrons_per_atom": 3.4, "centre_eV": -3.9, "lower_mark_eV": -7.3, "upper_mark_eV": -0.9}}, "states_at_the_fermi_level_per_eV_per_atom": 0.51, "mean_states_per_eV_per_atom_in_ranges_from_the_fermi_level": {"−1.5 to 0 eV": 0.94, "−0.3 to 0 eV": 0.55, "0 to 0.3 eV": 0.55, "0 to 1.5 eV": 0.42}, "shares_at_the_fermi_level_percent": {"Co 3d": 42, "Sb 5p": 36, "Sb 5s": 7, "Au 5d": 6, "the rest": 8}, "states_at_the_fermi_level_per_eV_per_atom_of_its_element": {"Co 3d": 0.87, "Au 5d": 0.13, "Sb 5s": 0.073, "Sb 5p": 0.37}}, "ground_state": {"method": "r²SCAN", "program": "our DFT code", "energy_above_hull_meV_per_atom": 89, "magnetic_order": "ferromagnetic", "kind_of_order_is_decided_in_this_method": false}, "notes_on_the_results": {"notes": ["Within 1.5 eV of the Fermi level the density of states, per eV and atom and averaged over about 0.1 eV, is highest (1.53) at −1.05 eV. It stays above half of that from −1.88 to −0.58 eV, which reaches beyond those 1.5 eV. Within 1.5 eV of the Fermi level it is lowest (0.30) at +1.10 eV.", "The remaining notes are on the crystal's structure and ground state.", "The magnetic order is undecided, since the lowest states are too close to rank with confidence."]}, "run_times": {"this_property": ["Our DFT code, r²SCAN single point with density of states, 2 runs (4 atoms, 3,888-point k-mesh for the density of states, spin-polarised): 20 s (700 k-points) and 24 s (2,250 k-points) on 16 vCPUs."]}}